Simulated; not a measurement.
{"formula": "Sr6Lu2Al4O15", "space_group": "C2", "property": "spin–orbit splittings at the band edges", "method": {"name": "r²SCAN with spin–orbit coupling", "program": "dft", "known_error": "In our tests on 11 semiconductors with no atom heavier than tellurium, r²SCAN's split-off energies were typically 5% under the measured ones (in Carrier and Wei, arXiv:cond-mat/0403409), while its gaps are usually too narrow, and its spin splittings have had only one test against measurement (Sakano et al., arXiv:1205.3005)."}, "notes": ["The bands, and so the gap, were made self-consistent with spin–orbit coupling, with no atom moved.", "r²SCAN puts lutetium's filled 4f level too high, so it may form the valence top here or mix into it, where a real crystal's doesn't.", "Coordinates of k are in the reciprocal axes of the conventional cell.", "The remaining notes are on the crystal's structure and ground state.", "The gap in r²SCAN is typically 20 to 30% too narrow, by our tests."], "structure": {"cell": {"a": 17.457, "b": 5.705, "c": 7.646, "beta": 90.94}, "sites": [["Sr", "2a", 0, 0, 0], ["Sr", "2b", 0, 0.9358, 0.5], ["Sr", "4c", 0.1603, 0.5582, 0.9694], ["Sr", "4c", 0.1734, 0.5382, 0.5023], ["Lu", "4c", 0.1573, 0.0354, 0.2468], ["Al", "4c", 0.0137, 0.5, 0.2273], ["Al", "4c", 0.1912, 0.0461, 0.756], ["O", "2a", 0, 0.497, 0], ["O", "4c", 0.0466, 0.2173, 0.2742], ["O", "4c", 0.0708, 0.6114, 0.6913], ["O", "4c", 0.0881, 0.7087, 0.2575], ["O", "4c", 0.1382, 0.0315, 0.9506], ["O", "4c", 0.1599, 0.0371, 0.535], ["O", "4c", 0.2391, 0.3196, 0.2271], ["O", "4c", 0.2424, 0.3123, 0.7672]], "relaxed_in": "r²SCAN", "starting_structure": "a guess, made by putting other elements into another crystal's structure, and relaxing or resizing it with learned potentials"}, "values": {"r²SCAN_gap_without_the_coupling_eV": 4.74, "r²SCAN_gap_with_the_coupling_eV": 4.6, "valence_top_at": "near k = (1, 0.33, 0)", "conduction_bottom_at": "Γ", "valence_spin_splitting_meV": 12, "conduction_spin_splitting_meV": 0, "conduction_spin_splitting_coefficient_α_eV_Å": "under 0.05"}, "ground_state": {"method": "r²SCAN", "program": "dft", "energy_above_hull_meV_per_atom": 0, "magnetic_order": "none"}, "notes_on_the_results": {"notes": ["Without the coupling, neither edge is a threefold level that lies clear of the other bands, so no split-off energy is given.", "Spins at the valence edge: the band's two branches lie 12 meV apart, with their spins along [0 1 0]. The edge is a valley away from the k-points at which time reversal makes them meet, so it has no linear coefficient. Of such points the band comes nearest to the edge at the zone-boundary point k = (0.5, 0.5, 0), 5.5 meV lower, near which its branches part by 2αk, with α of 0.07 eV Å roughly along [1 1 3], under 0.05 along [1 0 −1], and next to nothing at right angles to both.", "Spins at the conduction edge: the band's two branches lie within 1 meV of each other. Near Γ they have no splitting that is linear in k, or one with a coefficient under 0.05 eV Å. The fit gives about 0.011, which is too small to be resolved here."]}, "run_times": {"this_property": ["r²SCAN+SOC single point with band energies (27 atoms, 24 k-points, with a search for the band edges over many further k-points): 3.1 min on 16 vCPUs (Intel Xeon)."]}}